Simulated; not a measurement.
{"formula": "Ta2IrAu", "space_group": "P4/mmm", "property": "Bader charges", "method": {"name": "r²SCAN, with Bader's analysis of the density", "program": "our DFT code", "known_error": "In our tests on over 100 crystals, our DFT code's and VASP's mean charges of an element differed by 0.01 e in the median, and by about 0.3 e at most, in perchlorates, where our DFT code's match a calculation with all the electrons."}, "notes": ["A Bader charge is not an oxidation state: in a salt it's usually smaller, and in an alloy it also counts how the atoms share the space.", "Our own script averages the atoms' charges, and gives any maximum of the density on a bond between two like atoms of a non-metal or metalloid to those atoms.", "Electrons between the atoms, as in an electride, count as an atom's unless the density has a maximum there.", "The values leave out spin–orbit coupling."], "values": {"mean_charges_e": {"Ta": 1.15, "Ir": -1.29, "Au": -1.0}, "mean_basin_volumes_Å3": {"Ta": 13.8, "Ir": 18.6, "Au": 20.0}}, "structure": {"cell": {"a": 2.849, "c": 8.156}, "sites": [["Ta", "2g", 0, 0, 0.2347], ["Ir", "1c", 0.5, 0.5, 0], ["Au", "1d", 0.5, 0.5, 0.5]], "relaxed_in": "r²SCAN", "starting_structure": "a calculated one from the Alexandria database"}, "ground_state": {"method": "r²SCAN", "program": "our DFT code", "energy_above_hull_meV_per_atom": 69, "magnetic_order": "none"}, "run_times": {"this_property": ["Our DFT code, r²SCAN single point with Bader charges (4 atoms, 3,240 k-points): 11 s on 4 vCPUs (AMD EPYC)."]}}